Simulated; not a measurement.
{"formula": "K2CuHCl6", "space_group": "P2_1/c", "property": "refractive index and optical absorption", "method": {"name": "r²SCAN+rVV10 by independent particles, moved to HSE06's gap, without excitons, local fields, phonons or spin–orbit coupling", "program": "dft", "known_error": "In our tests on 54 crystals with direct gaps over 1.2 eV, it missed the refractive index measured below the gap by 3% on average, while Abbe numbers were about a quarter too high, and absorption near the edge was often only half the measured."}, "notes": ["The onsets share the error of HSE06's gap. In our one test on a compound with trivalent Cu, Ag or Au, the mixed-valent AgO, HSE06's gap was a few tenths of an eV narrower than the measured one, though it often overstates other metals' gaps between d levels."], "caution": "Some of these results are doubtful; see the notes after them.", "values": {"refractive_index_at_long_wavelengths": 2.03, "electronic_permittivity": 4.11, "refractive_index_at_589_nm": 2.75, "refractive_index_at_589_nm_by_polarisation": {"nearly perpendicular to the bc plane": 2.46, "at 5° from c": 2.78, "along b": 2.99}, "birefringence_at_long_wavelengths": 0.235, "birefringence_at_589_nm": 0.525, "abbe_number": null, "onset_of_direct_absorption_at_1_per_μm_eV": 2.09, "onset_above_band_gap_eV": 0.13, "onset_of_direct_absorption_at_10_per_μm_eV": 2.24, "direct_absorption_at_589_nm_per_μm": 1.4, "efficiency_of_an_ideal_solar_cell_0.5_μm_thick_by_direct_absorption_percent": 19.9}, "structure": {"cell": {"a": 7.643, "b": 6.255, "c": 11.363, "beta": 116.61}, "sites": [["K", "4e", 0.2637, -0.0132, 0.7656], ["Cu", "2a", 0, 0, 0], ["H", "2d", 0.5, 0, 0.5], ["Cl", "4e", 0.1431, 0.4899, 0.7129], ["Cl", "4e", 0.158, 0.2193, 0.4939], ["Cl", "4e", 0.4021, 0.6995, 0.0312]], "relaxed_in": "r²SCAN+rVV10", "starting_structure": "a calculated one from the Alexandria database"}, "ground_state": {"method": "r²SCAN+rVV10", "program": "dft", "energy_above_hull_meV_per_atom": 28, "magnetic_order": "none"}, "notes_on_the_results": {"notes": ["Every transition is moved up by 0.90 eV, which makes the least direct gap 2.00 eV, as in HSE06. The band gap in HSE06 is 1.96 eV, and without phonons nothing is absorbed between the two.", "The transition across r²SCAN+rVV10's least direct gap, at Γ, is forbidden or nearly so: its Kane energy 2|p|²/m is under 0.01 eV. The first transition at that point whose mean Kane energy is 1 eV or more lies 2.52 eV higher.", "Some polarisation reaches 1 per μm at 2.05 eV, and at 2.18 eV all of them do, a spread of 0.13 eV. The first polarisation lies at 10° from c and the last nearly perpendicular to the bc plane, 87° apart.", "Up to 9 eV, the mean ε₂, smoothed by 0.1 eV, has peaks of 6.8 at 2.5 eV, 2.6 at 5.0 eV and 4.5 at 8.2 eV.", "Light of 589 nm lies above the direct gap, so the index there is the real part of a complex one, which we haven't tested and which can change fast with the wavelength. The mean index rises by 0.0551 from 656 to 486 nm, for an Abbe number of 32.0, which doesn't count, since the crystal absorbs at or near those wavelengths.", "Sunlight (AM1.5G) offers 15.5 mA/cm² above the band gap of 1.96 eV, of which a film 500 nm thick on a mirror, with no reflection at its front, absorbs 13.0. With only the radiative loss of a perfect absorber with that gap, a film's efficiency would be 19.9%.", "If this gap lies between the filled and the empty d levels of Cu, HSE06 may overstate it, since in pyrite it sets such levels over 1 eV farther apart than GW does (Zhang and Jiang, 2021, Front. Chem. 9, 747972). The onsets would then be too high, and the index too low.", "In hindsight, the test on AgO probably shows no error of HSE06's.", "The remaining notes are on the crystal's structure and ground state.", "At its size, the gap in r²SCAN+rVV10 is typically 20 to 40% too narrow, by our tests, and can be under half the real one."]}, "run_times": {"this_property": ["HSE06 single point with band energies (20 atoms, 36 k-points, bands at 4 k-points): 38 s on 32 vCPUs (Intel Xeon).", "r²SCAN+rVV10 single point with independent-particle optics (20 atoms, 36 k-points, 18-point k-mesh for the optics, 169 bands, k·p interpolation between the k-points): 17 s on 16 vCPUs (AMD EPYC).", "r²SCAN+rVV10 single point with independent-particle optics (20 atoms, 36 k-points, 1 k-point for the optics, 30 empty bands): 9 s on 16 vCPUs (AMD EPYC).", "Together these used 27 vCPU-minutes."]}}